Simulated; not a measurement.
{"formula": "Rb2Ag3PaBr12", "space_group": "R-3m", "property": "plasma frequency and Fermi velocity", "method": {"name": "r²SCAN+rVV10", "program": "The DFT code and BoltzTraP2 26.3.1", "known_error": "In our tests on 28 metals, its plasma frequencies missed the measured ones by 13% in the median and were mostly too high, most of all in the magnets Fe and FeSn, at 1.7 and 2.6 times the measured."}, "notes": ["BoltzTraP2 interpolated the bands from 15159 irreducible k-points. The sums over the Fermi surface are at 300 K, without spin–orbit coupling. The plasma frequency is Drude's, unscreened. All electrons are taken to have one mean free path λ, which isn't calculated. Correlations that make electrons heavier are left out.", "In reality an actinide's 5f bands are much changed by spin–orbit coupling and by correlation, which are left out, so these figures are only a rough guide wherever those bands reach the Fermi level.", "The remaining notes are on the crystal's structure and ground state.", "Few compounds of Pa have been made, so a missing competing phase is likelier than usual."], "caution": "Some of these results are doubtful; see the notes after them.", "structure": {"cell": {"a": 9.48, "c": 27.955}, "sites": [["Rb", "6c", 0, 0, 0.4261], ["Ag", "9d", 0.5, 0, 0.5], ["Pa", "3a", 0, 0, 0], ["Br", "18h", 0.136, 0.864, 0.945], ["Br", "18h", 0.1362, 0.8638, 0.1893]], "relaxed_in": "r²SCAN+rVV10", "starting_structure": "a calculated one from the Alexandria database"}, "values": {"plasma_frequency_eV": 0.42, "rms_fermi_velocity_1e5_m_per_s": 2.5, "resistivity_times_mean_free_path_1e-16_ohm_m2": 751, "lowest_plasma_frequency_eV": 0.02, "highest_plasma_frequency_eV": 0.51, "resistivity_times_mean_free_path_along_best_axis_1e-16_ohm_m2": 501, "resistivity_times_mean_free_path_along_worst_axis_1e-16_ohm_m2": null}, "ground_state": {"method": "r²SCAN+rVV10", "program": "dft", "energy_above_hull_meV_per_atom": 94, "magnetic_order": "none"}, "notes_on_the_results": {"notes": ["The plasma frequency is 0.51 eV in the ab plane and 0.02 along c, with a root mean square of 0.42. On their own k-mesh, these sums have 0.043 states per eV and atom at the Fermi level.", "The resistivity times λ is 501 × 10⁻¹⁶ Ω m² in the ab plane and over 100000 along c, with a harmonic mean of 751. A product of over 999 isn't given as a value, since it is only rough, and the k-mesh's noise can make it far too low.", "A plasma frequency under 0.2 eV may be mostly the k-mesh's noise.", "In this method it has few carriers, whose number rests on a slight overlap of the bands, so these figures are only rough.", "The remaining notes are on the crystal's structure and ground state.", "The crystal's strongest bonds, judged by their lengths, formed layers before its relaxation, and now form a three-dimensional network.", "The ground state's bands, in r²SCAN+rVV10, touch or overlap only slightly, and that functional can close a real gap."]}, "run_times": {"this_property": ["r²SCAN+rVV10 single point with band energies, 39 runs (18 atoms, 50 k-points): from 10 s (bands at 44 k-points) to 2.5 min (bands at 842 k-points) on 16 vCPUs, summing to 61 min.", "BoltzTraP2, band interpolation and Boltzmann transport, 6 runs (18 atoms, 3 bands): from 2 s (17 irreducible k-points) to 33 s (2,045 irreducible k-points) on 4 vCPUs (AMD EPYC), summing to 46 s.", "BoltzTraP2, band interpolation and Boltzmann transport, 2 runs (18 atoms, 3 bands): 1.9 min (5,033 irreducible k-points) and 17 min (15,159 irreducible k-points) on 32 vCPUs (Intel Xeon).", "Together these used 27 vCPU-hours."]}}